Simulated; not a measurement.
{"material": "amorphous Ti₀.₇Al₀.₃O₁.₈₅ on InGaP₂", "family": "amorphous insulators on silicon, germanium and other cubic channels", "design": {"channel": "InGaP2", "host": "Ti", "guest": "Al", "share": 0.3, "nitrogen": 0}, "what": "one periodic stack of amorphous Ti₀.₇Al₀.₃O₁.₈₅ and InGaP₂(001), with two interfaces", "formula": "Al14Ga24In24Ti33O99P40", "method": "A stack is periodic, with two abrupt interfaces on InGaP₂(001), and has no native oxide, interlayer, hydrogen or fixed charge. Both of the channel's faces end in Ga and In. The insulator has just enough extra anions to take the electrons of the faces' cut bonds. The channel is an unstrained, ordered cell of eight atoms, and not a random alloy. The insulator was melted and quenched between the faces by the learned potential PET-MAD, with every mass set to 25 u, under restraints that keep the channel whole, its back bonds free of anions, the anions apart and the film unpolarised. Then r²SCAN relaxed it for up to about eight steps at one k-point, with the channel's inner planes held, and lined up the two sides by the potentials at their atoms. The insulator's edges are medians over 6 cells of the glass alone, which PET-MAD quenched and r²SCAN relaxed. They are from PBE0 with 1/ε∞ of exact exchange, in one snapshot of PET-MAD's zero-point and 300 K vibrations. The channel's edges are HSE06's at r²SCAN's lattice, with the valence edge raised as spin–orbit coupling raises r²SCAN's. The code is our DFT code, but for the channel's lattice and spin–orbit shift and the glass's ε∞, which are VASP's.", "check_against_measurements": {"summary": "This method failed its check, against internal photoemission from one group on 12 channels and photoemission from seven groups on silicon. Between channels, a change in the insulator's conduction edge over the channel's valence edge was 0.68 eV off (root mean square), where 0.5 was allowed and predicting no change gives 0.70. A change of insulator was 0.69 eV off for electrons, against 0.64, and 0.87 for holes, against 0.92. Without silica, both were about twice as far off as predicting no change. Against internal photoemission, the conduction edges of insulators other than silica lay 0.5 eV too low on silicon, on average, and 0.5 eV too high on germanium. Barriers for holes were 0.7 eV too high on average, and Al₂O₃'s and HfO₂'s on silicon 0.9 to 2.3 eV too high. Nine of the alloy channels weren't compared, SiGe among them. The channel's gap, which the barrier for electrons subtracts, is unchecked, as are the density, the permittivity and the bonds.", "properties": {}}, "caveats": ["The potential feels no long-range field, and it sets where the ions near the interface end up, and so the interface's dipole. Melting eight pairs again in r²SCAN moved their mean barriers by up to 0.7 eV, and the standard errors leave that out.", "A stack has a gap if r²SCAN gives it over 0.3 eV at its one k-point. The others are averaged in, and the mean is unsound if they are the majority.", "By our own rule, a cell is partly crystallised if its cations' strongest Bragg peak is over half a perfect crystal's. Glassy ones have 0.15 to 0.4 of it, and some lie between.", "The hybrid's gaps of these glasses can miss those of real films by about 2 eV either way. Silica's is 9.9 eV against a measured 8.9 (Afanas'ev and Stesmans, 2000)."], "this_stack": {"electron_barrier_ev": 0.66, "hole_barrier_ev": 2.889, "r2scan_gap_at_one_k_point_ev": 1.695}, "mean_of_all_stacks": {"electron_barrier_ev": 0.91, "hole_barrier_ev": 2.639, "percent_with_a_gap": 100.0}, "partly_crystallised": false, "strongest_bragg_peak_of_the_cations": 0.284, "mean_atom_of_the_channel_faces": {"bonds_to_insulator_anions": 2.25, "bonds_to_insulator_cations": 0.25, "bonds_along_the_face": 0.0, "share_with_under_four_bonds": 0.0}, "largest_force_left_ev_angstrom": 0.145, "quench_ps": 13.8, "structure_from_learned_potential": {"lattice_angstrom": [[11.355, 0.0, 0.0], [0.0, 11.355, 0.0], [0.0, 0.0, 31.712]], "sites_fractional": [["Ga", 0.9768, 0.9742, 0.4437], ["In", 0.2477, 0.2604, 0.4546], ["Ga", 0.9746, 0.4774, 0.4499], ["In", 0.2724, 0.7938, 0.4544], ["Ga", 0.5082, 0.0074, 0.4395], ["In", 0.7429, 0.2311, 0.4479], ["Ga", 0.5071, 0.5173, 0.4387], ["In", 0.7496, 0.7662, 0.4464], ["P", 0.1162, 0.3777, 0.4058], ["P", 0.3753, 0.1309, 0.4038], ["P", 0.1126, 0.865, 0.4022], ["P", 0.3744, 0.6393, 0.4041], ["P", 0.6103, 0.3649, 0.404], ["P", 0.8911, 0.1256, 0.4011], ["P", 0.612, 0.8723, 0.3977], ["P", 0.8845, 0.6255, 0.406], ["Ga", 0.004, 0.2524, 0.3586], ["In", 0.2462, 0.9992, 0.3587], ["Ga", 1.0, 0.7422, 0.3581], ["In", 0.2479, 0.5019, 0.3594], ["Ga", 0.4947, 0.2465, 0.3581], ["In", 0.7525, 0.0018, 0.3576], ["Ga", 0.4973, 0.7477, 0.3567], ["In", 0.7482, 0.4989, 0.3604], ["P", 0.1144, 0.125, 0.3133], ["P", 0.3856, 0.375, 0.3133], ["P", 0.1144, 0.625, 0.3133], ["P", 0.3856, 0.875, 0.3133], ["P", 0.6144, 0.125, 0.3133], ["P", 0.8856, 0.375, 0.3133], ["P", 0.6144, 0.625, 0.3133], ["P", 0.8856, 0.875, 0.3133], ["Ga", 0.0, 0.0, 0.2685], ["In", 0.25, 0.25, 0.2685], ["Ga", 0.0, 0.5, 0.2685], ["In", 0.25, 0.75, 0.2685], ["Ga", 0.5, 0.0, 0.2685], ["In", 0.75, 0.25, 0.2685], ["Ga", 0.5, 0.5, 0.2685], ["In", 0.75, 0.75, 0.2685], ["P", 0.1144, 0.375, 0.2238], ["P", 0.3856, 0.125, 0.2238], ["P", 0.1144, 0.875, 0.2238], ["P", 0.3856, 0.625, 0.2238], ["P", 0.6144, 0.375, 0.2238], ["P", 0.8856, 0.125, 0.2238], ["P", 0.6144, 0.875, 0.2238], ["P", 0.8856, 0.625, 0.2238], ["Ga", 0.0, 0.25, 0.179], ["In", 0.25, 0.0, 0.179], ["Ga", 0.0, 0.75, 0.179], ["In", 0.25, 0.5, 0.179], ["Ga", 0.5, 0.25, 0.179], ["In", 0.75, 0.0, 0.179], ["Ga", 0.5, 0.75, 0.179], ["In", 0.75, 0.5, 0.179], ["P", 0.1144, 0.125, 0.1343], ["P", 0.3856, 0.375, 0.1343], ["P", 0.1144, 0.625, 0.1343], ["P", 0.3856, 0.875, 0.1343], ["P", 0.6144, 0.125, 0.1343], ["P", 0.8856, 0.375, 0.1343], ["P", 0.6144, 0.625, 0.1343], ["P", 0.8856, 0.875, 0.1343], ["Ga", 0.9992, 0.0, 0.0881], ["In", 0.2536, 0.2447, 0.0886], ["Ga", 0.001, 0.4966, 0.09], ["In", 0.2517, 0.7512, 0.0885], ["Ga", 0.498, 0.003, 0.0889], ["In", 0.7516, 0.2539, 0.0875], ["Ga", 0.5021, 0.5019, 0.0904], ["In", 0.7504, 0.7576, 0.0871], ["P", 0.1168, 0.3721, 0.0451], ["P", 0.3836, 0.1186, 0.0414], ["P", 0.134, 0.8947, 0.0442], ["P", 0.391, 0.6232, 0.0457], ["P", 0.6199, 0.3911, 0.0424], ["P", 0.8798, 0.1218, 0.0417], ["P", 0.6179, 0.8965, 0.041], ["P", 0.8968, 0.6279, 0.0455], ["Ga", 0.0264, 0.2219, 0.0026], ["In", 0.2688, 0.9936, 0.9829], ["Ga", 0.0379, 0.7473, 0.0085], ["In", 0.2603, 0.4896, 0.0023], ["Ga", 0.4844, 0.268, 0.0049], ["In", 0.7039, 0.0613, 0.9908], ["Ga", 0.5, 0.7601, 0.0032], ["In", 0.7371, 0.5452, 0.9979], ["O", 0.1244, 0.9663, 0.7553], ["O", 0.9489, 0.171, 0.8783], ["O", 0.9942, 0.5471, 0.5033], ["Ti", 0.7161, 0.2617, 0.7327], ["O", 0.5126, 0.432, 0.9145], ["Al", 0.7844, 0.9459, 0.7512], ["O", 0.6532, 0.7922, 0.6074], ["Ti", 0.4508, 0.9216, 0.5359], ["O", 0.4391, 0.943, 0.6001], ["O", 0.6331, 0.6126, 0.4526], ["Ti", 0.2675, 0.9926, 0.7813], ["O", 0.9031, 0.3381, 0.4683], ["Ti", 0.8126, 0.6738, 0.7207], ["O", 0.8356, 0.9255, 0.469], ["O", 0.388, 0.6841, 0.9043], ["O", 0.7551, 0.4966, 0.5173], ["O", 0.7958, 0.0599, 0.937], ["Al", 0.5896, 0.5383, 0.7152], ["O", 0.3672, 0.3436, 0.9747], ["O", 0.1612, 0.6636, 0.9822], ["O", 0.4076, 0.9181, 0.4759], ["O", 0.6156, 0.67, 0.9752], ["O", 0.5479, 0.1094, 0.8177], ["O", 0.8033, 0.7875, 0.894], ["Ti", 0.3102, 0.1251, 0.8821], ["Ti", 0.2076, 0.6679, 0.926], ["Al", 0.8305, 0.8728, 0.8465], ["Al", 0.6812, 0.7172, 0.9244], ["Ti", 0.7976, 0.4192, 0.6601], ["Al", 0.7401, 0.0146, 0.5058], ["O", 0.811, 0.6104, 0.9406], ["O", 0.7603, 0.2545, 0.668], ["Ti", 0.655, 0.641, 0.8245], ["Ti", 0.143, 0.0651, 0.5283], ["O", 0.885, 0.9243, 0.7931], ["O", 0.9489, 0.4184, 0.6665], ["O", 0.0954, 0.9822, 0.4852], ["Ti", 0.2547, 0.7027, 0.6474], ["Al", 0.5693, 0.2831, 0.9149], ["O", 0.3883, 0.4521, 0.5788], ["O", 0.1761, 0.7326, 0.504], ["O", 0.2543, 0.5039, 0.9364], ["O", 0.5677, 0.227, 0.7443], ["O", 0.3862, 0.842, 0.9731], ["O", 0.3039, 0.0246, 0.5448], ["O", 0.1532, 0.0577, 0.8883], ["Ti", 0.7959, 0.1317, 0.888], ["O", 0.2558, 0.5546, 0.7828], ["O", 0.6955, 0.2524, 0.8869], ["O", 0.3886, 0.9126, 0.7605], ["Ti", 0.0703, 0.1939, 0.9161], ["Ti", 0.3283, 0.3998, 0.6314], ["O", 0.8089, 0.3184, 0.7727], ["Al", 0.5116, 0.9212, 0.7276], ["Ti", 0.6325, 0.591, 0.5118], ["Al", 0.3701, 0.4225, 0.5233], ["O", 0.4094, 0.2888, 0.6621], ["O", 0.819, 0.6734, 0.5788], ["O", 0.5803, 0.8413, 0.9252], ["O", 0.3622, 0.0146, 0.9204], ["Al", 0.7407, 0.8096, 0.5606], ["O", 0.2135, 0.8282, 0.9121], ["Ti", 0.3387, 0.3789, 0.9132], ["Ti", 0.9516, 0.681, 0.6224], ["O", 0.7868, 0.0858, 0.7233], ["Al", 0.3783, 0.4877, 0.8094], ["O", 0.7698, 0.5389, 0.8186], ["O", 0.7677, 0.4699, 0.6069], ["O", 0.3176, 0.1083, 0.8229], ["O", 0.7036, 0.7425, 0.5119], ["O", 0.0148, 0.4577, 0.8051], ["Ti", 0.0847, 0.5585, 0.772], ["Ti", 0.5608, 0.8969, 0.6396], ["O", 0.2439, 0.645, 0.5843], ["O", 0.808, 0.1596, 0.5067], ["O", 0.0898, 0.6311, 0.6531], ["O", 0.1208, 0.9713, 0.5803], ["O", 0.7396, 0.0029, 0.8534], ["O", 0.058, 0.719, 0.7796], ["Ti", 0.4441, 0.1973, 0.7857], ["O", 0.6301, 0.9431, 0.7633], ["Ti", 0.4086, 0.6432, 0.5786], ["Al", 0.4773, 0.5645, 0.8829], ["O", 0.6357, 0.0786, 0.4652], ["O", 0.2824, 0.7122, 0.7058], ["Ti", 0.4301, 0.8489, 0.9117], ["O", 0.3467, 0.4747, 0.8644], ["Ti", 0.9565, 0.9838, 0.5894], ["O", 0.4082, 0.3407, 0.7975], ["O", 0.8253, 0.94, 0.5543], ["O", 0.1153, 0.215, 0.5011], ["Ti", 0.8899, 0.5117, 0.5498], ["Ti", 0.3044, 0.566, 0.7234], ["Al", 0.866, 0.4567, 0.7877], ["O", 0.6086, 0.9486, 0.5327], ["O", 0.5965, 0.5683, 0.6603], ["O", 0.8337, 0.8282, 0.7197], ["O", 0.7016, 0.7962, 0.8215], ["O", 0.6983, 0.4234, 0.7109], ["O", 0.2734, 0.0961, 0.6453], ["O", 0.6219, 0.6318, 0.8829], ["O", 0.9227, 0.0692, 0.6354], ["O", 0.4749, 0.8978, 0.854], ["Ti", 0.2738, 0.9809, 0.6068], ["Ti", 0.0472, 0.8703, 0.7933], ["O", 0.8247, 0.6306, 0.6626], ["Ti", 0.3762, 0.1461, 0.6862], ["O", 0.0175, 0.5878, 0.579], ["O", 0.194, 0.8988, 0.8241], ["O", 0.2358, 0.4958, 0.5135], ["O", 0.4837, 0.5071, 0.4982], ["Al", 0.0926, 0.4748, 0.6668], ["O", 0.671, 0.6431, 0.7448], ["O", 0.578, 0.5954, 0.5702], ["O", 0.4293, 0.7647, 0.5401], ["O", 0.9106, 0.5633, 0.7462], ["O", 0.6791, 0.0099, 0.6402], ["O", 0.5904, 0.2069, 0.9653], ["O", 0.4522, 0.5197, 0.7376], ["O", 0.332, 0.1396, 0.7427], ["O", 0.2317, 0.8544, 0.6384], ["O", 0.069, 0.6415, 0.8994], ["O", 0.9894, 0.1116, 0.5516], ["Ti", 0.9492, 0.2457, 0.5171], ["O", 0.9906, 0.2894, 0.9515], ["O", 0.1237, 0.1159, 0.9699], ["O", 0.9624, 0.832, 0.6161], ["O", 0.2158, 0.266, 0.8992], ["O", 0.3208, 0.5303, 0.664], ["O", 0.4187, 0.7141, 0.6268], ["O", 0.1435, 0.4933, 0.7194], ["Ti", 0.1443, 0.607, 0.5343], ["Al", 0.1324, 0.9095, 0.8761], ["Ti", 0.6779, 0.6164, 0.6163], ["O", 0.4842, 0.0295, 0.6864], ["Ti", 0.5943, 0.9591, 0.8256], ["O", 0.933, 0.3582, 0.556], ["O", 0.1743, 0.379, 0.6337], ["O", 0.556, 0.8216, 0.6885], ["O", 0.9914, 0.8653, 0.8573], ["Ti", 0.7898, 0.0955, 0.6646], ["O", 0.4317, 0.2327, 0.8942], ["Ti", 0.9281, 0.7066, 0.9189], ["O", 0.9641, 0.8008, 0.9607], ["O", 0.3698, 0.2897, 0.4984], ["O", 0.5009, 0.5783, 0.8222]]}, "structure_after_r2scan": {"lattice_angstrom": [[11.355, 0.0, 0.0], [0.0, 11.355, 0.0], [0.0, 0.0, 31.712]], "sites_fractional": [["Ga", 0.9722, 0.9699, 0.4446], ["In", 0.2451, 0.2554, 0.4547], ["Ga", 0.9722, 0.4705, 0.4494], ["In", 0.2667, 0.7922, 0.4554], ["Ga", 0.5055, 0.0046, 0.4404], ["In", 0.738, 0.2266, 0.4494], ["Ga", 0.5014, 0.5133, 0.4379], ["In", 0.7474, 0.76, 0.447], ["P", 0.1151, 0.374, 0.4058], ["P", 0.3736, 0.1282, 0.4041], ["P", 0.1092, 0.863, 0.4027], ["P", 0.3716, 0.6403, 0.4047], ["P", 0.6072, 0.361, 0.4044], ["P", 0.8878, 0.1237, 0.4023], ["P", 0.61, 0.8694, 0.3987], ["P", 0.8842, 0.6225, 0.4063], ["Ga", 0.0015, 0.2496, 0.3586], ["In", 0.244, 0.9965, 0.3588], ["Ga", 0.9981, 0.7404, 0.3578], ["In", 0.2471, 0.5012, 0.3596], ["Ga", 0.4932, 0.2442, 0.3577], ["In", 0.7503, 0.9993, 0.3579], ["Ga", 0.4958, 0.7463, 0.3566], ["In", 0.7459, 0.4966, 0.3607], ["P", 0.1144, 0.125, 0.3133], ["P", 0.3856, 0.375, 0.3133], ["P", 0.1144, 0.625, 0.3133], ["P", 0.3856, 0.875, 0.3133], ["P", 0.6144, 0.125, 0.3133], ["P", 0.8856, 0.375, 0.3133], ["P", 0.6144, 0.625, 0.3133], ["P", 0.8856, 0.875, 0.3133], ["Ga", 0.0, 0.0, 0.2685], ["In", 0.25, 0.25, 0.2685], ["Ga", 0.0, 0.5, 0.2685], ["In", 0.25, 0.75, 0.2685], ["Ga", 0.5, 0.0, 0.2685], ["In", 0.75, 0.25, 0.2685], ["Ga", 0.5, 0.5, 0.2685], ["In", 0.75, 0.75, 0.2685], ["P", 0.1144, 0.375, 0.2238], ["P", 0.3856, 0.125, 0.2238], ["P", 0.1144, 0.875, 0.2238], ["P", 0.3856, 0.625, 0.2238], ["P", 0.6144, 0.375, 0.2238], ["P", 0.8856, 0.125, 0.2238], ["P", 0.6144, 0.875, 0.2238], ["P", 0.8856, 0.625, 0.2238], ["Ga", 0.0, 0.25, 0.179], ["In", 0.25, 0.0, 0.179], ["Ga", 0.0, 0.75, 0.179], ["In", 0.25, 0.5, 0.179], ["Ga", 0.5, 0.25, 0.179], ["In", 0.75, 0.0, 0.179], ["Ga", 0.5, 0.75, 0.179], ["In", 0.75, 0.5, 0.179], ["P", 0.1144, 0.125, 0.1343], ["P", 0.3856, 0.375, 0.1343], ["P", 0.1144, 0.625, 0.1343], ["P", 0.3856, 0.875, 0.1343], ["P", 0.6144, 0.125, 0.1343], ["P", 0.8856, 0.375, 0.1343], ["P", 0.6144, 0.625, 0.1343], ["P", 0.8856, 0.875, 0.1343], ["Ga", 0.9977, 0.0007, 0.0884], ["In", 0.2524, 0.2457, 0.0891], ["Ga", 0.0004, 0.4962, 0.0907], ["In", 0.2505, 0.7519, 0.0887], ["Ga", 0.498, 0.0022, 0.0892], ["In", 0.7508, 0.2534, 0.088], ["Ga", 0.5018, 0.5017, 0.0906], ["In", 0.7501, 0.757, 0.0875], ["P", 0.1148, 0.372, 0.0455], ["P", 0.38, 0.1155, 0.0424], ["P", 0.1299, 0.893, 0.0442], ["P", 0.3908, 0.624, 0.0463], ["P", 0.6166, 0.3879, 0.0429], ["P", 0.8784, 0.1212, 0.0418], ["P", 0.6187, 0.8959, 0.0416], ["P", 0.8933, 0.6241, 0.0461], ["Ga", 0.0264, 0.2213, 0.0037], ["In", 0.2651, 0.9909, 0.9844], ["Ga", 0.0332, 0.7435, 0.0096], ["In", 0.2596, 0.4899, 0.0039], ["Ga", 0.4807, 0.2643, 0.006], ["In", 0.7028, 0.0608, 0.9918], ["Ga", 0.5001, 0.7602, 0.0041], ["In", 0.7328, 0.5412, 0.9989], ["O", 0.1211, 0.9635, 0.7574], ["O", 0.9447, 0.167, 0.8794], ["O", 0.9896, 0.5401, 0.503], ["Ti", 0.7152, 0.2562, 0.7329], ["O", 0.5084, 0.4279, 0.9156], ["Al", 0.7803, 0.9384, 0.7509], ["O", 0.6456, 0.784, 0.6078], ["Ti", 0.4466, 0.9148, 0.5361], ["O", 0.4342, 0.9337, 0.6015], ["O", 0.6296, 0.6056, 0.4524], ["Ti", 0.2648, 0.9872, 0.7831], ["O", 0.9004, 0.3323, 0.4691], ["Ti", 0.8081, 0.6675, 0.7197], ["O", 0.8317, 0.9199, 0.4704], ["O", 0.385, 0.6821, 0.9058], ["O", 0.7494, 0.4869, 0.5174], ["O", 0.7928, 0.0556, 0.9373], ["Al", 0.5869, 0.5307, 0.7139], ["O", 0.3621, 0.3391, 0.9761], ["O", 0.1573, 0.6604, 0.9836], ["O", 0.4051, 0.9148, 0.4772], ["O", 0.614, 0.6682, 0.9763], ["O", 0.5429, 0.1032, 0.8186], ["O", 0.7999, 0.7823, 0.8945], ["Ti", 0.3056, 0.1211, 0.8832], ["Ti", 0.2031, 0.6643, 0.9275], ["Al", 0.8262, 0.8667, 0.8468], ["Al", 0.6777, 0.713, 0.9251], ["Ti", 0.791, 0.4122, 0.6592], ["Al", 0.7363, 0.0087, 0.5064], ["O", 0.8058, 0.6042, 0.9412], ["O", 0.7537, 0.247, 0.6678], ["Ti", 0.6491, 0.6351, 0.8255], ["Ti", 0.1392, 0.0585, 0.5287], ["O", 0.8801, 0.9143, 0.793], ["O", 0.9417, 0.4095, 0.6674], ["O", 0.0902, 0.9726, 0.4869], ["Ti", 0.2473, 0.6886, 0.6465], ["Al", 0.5659, 0.2789, 0.9161], ["O", 0.3825, 0.4424, 0.5785], ["O", 0.1722, 0.7243, 0.5048], ["O", 0.2542, 0.5022, 0.9382], ["O", 0.5681, 0.2232, 0.7462], ["O", 0.3854, 0.842, 0.9743], ["O", 0.3006, 0.0149, 0.5463], ["O", 0.149, 0.0535, 0.8893], ["Ti", 0.7918, 0.1265, 0.8882], ["O", 0.2523, 0.5447, 0.7828], ["O", 0.6909, 0.2468, 0.8877], ["O", 0.3855, 0.9062, 0.7621], ["Ti", 0.066, 0.1905, 0.9173], ["Ti", 0.3199, 0.3869, 0.6304], ["O", 0.807, 0.314, 0.773], ["Al", 0.5064, 0.9148, 0.7283], ["Ti", 0.6278, 0.5824, 0.5106], ["Al", 0.3659, 0.4134, 0.523], ["O", 0.4017, 0.2774, 0.6617], ["O", 0.8126, 0.6699, 0.5793], ["O", 0.5784, 0.8384, 0.9264], ["O", 0.358, 0.0113, 0.9212], ["Al", 0.7301, 0.8065, 0.5603], ["O", 0.2066, 0.8249, 0.9144], ["Ti", 0.3351, 0.3739, 0.9152], ["Ti", 0.9448, 0.674, 0.6217], ["O", 0.7852, 0.0793, 0.7236], ["Al", 0.3723, 0.4816, 0.8113], ["O", 0.7651, 0.5343, 0.819], ["O", 0.767, 0.464, 0.6056], ["O", 0.3137, 0.1035, 0.8237], ["O", 0.6974, 0.7335, 0.5123], ["O", 0.0108, 0.455, 0.8054], ["Ti", 0.0816, 0.5529, 0.7715], ["Ti", 0.5558, 0.8896, 0.6403], ["O", 0.2371, 0.6313, 0.5844], ["O", 0.8051, 0.1529, 0.5082], ["O", 0.084, 0.6192, 0.6528], ["O", 0.1169, 0.9634, 0.5807], ["O", 0.7359, 0.997, 0.8536], ["O", 0.0589, 0.7141, 0.7802], ["Ti", 0.442, 0.1923, 0.7862], ["O", 0.6265, 0.9364, 0.7634], ["Ti", 0.4006, 0.6332, 0.5774], ["Al", 0.4716, 0.5607, 0.8841], ["O", 0.6303, 0.075, 0.4679], ["O", 0.2774, 0.6984, 0.7054], ["Ti", 0.4277, 0.8456, 0.9133], ["O", 0.3414, 0.4714, 0.8661], ["Ti", 0.9523, 0.9764, 0.5897], ["O", 0.4057, 0.3352, 0.7996], ["O", 0.8215, 0.933, 0.5557], ["O", 0.1115, 0.2064, 0.5008], ["Ti", 0.8854, 0.5013, 0.5493], ["Ti", 0.3011, 0.5531, 0.723], ["Al", 0.8621, 0.4537, 0.7877], ["O", 0.6076, 0.9375, 0.5349], ["O", 0.5954, 0.5572, 0.659], ["O", 0.8271, 0.8226, 0.7184], ["O", 0.6963, 0.7896, 0.8223], ["O", 0.6964, 0.4169, 0.7107], ["O", 0.2632, 0.0824, 0.6471], ["O", 0.6168, 0.6271, 0.8839], ["O", 0.9195, 0.0607, 0.6366], ["O", 0.4709, 0.8939, 0.8548], ["Ti", 0.2678, 0.9692, 0.6074], ["Ti", 0.0444, 0.8653, 0.7944], ["O", 0.8209, 0.6227, 0.6623], ["Ti", 0.3675, 0.1363, 0.6865], ["O", 0.0107, 0.5803, 0.5784], ["O", 0.1916, 0.8926, 0.8258], ["O", 0.2312, 0.486, 0.513], ["O", 0.4771, 0.5004, 0.4977], ["Al", 0.0861, 0.464, 0.6667], ["O", 0.6675, 0.636, 0.7435], ["O", 0.5715, 0.5865, 0.5694], ["O", 0.4199, 0.7588, 0.5404], ["O", 0.907, 0.5597, 0.7467], ["O", 0.6749, 0.0019, 0.6414], ["O", 0.5868, 0.2035, 0.9664], ["O", 0.4502, 0.5094, 0.7364], ["O", 0.3293, 0.1345, 0.7436], ["O", 0.2251, 0.8406, 0.6378], ["O", 0.0645, 0.6363, 0.9012], ["O", 0.9875, 0.1054, 0.5525], ["Ti", 0.9465, 0.2381, 0.5167], ["O", 0.9886, 0.288, 0.9524], ["O", 0.1211, 0.1147, 0.971], ["O", 0.9599, 0.825, 0.617], ["O", 0.2125, 0.2619, 0.9003], ["O", 0.3132, 0.5155, 0.6636], ["O", 0.4115, 0.6992, 0.6265], ["O", 0.1384, 0.4829, 0.7193], ["Ti", 0.1376, 0.597, 0.5333], ["Al", 0.1282, 0.9053, 0.8773], ["Ti", 0.673, 0.6089, 0.6143], ["O", 0.4786, 0.023, 0.6876], ["Ti", 0.59, 0.9528, 0.8261], ["O", 0.9317, 0.35, 0.5564], ["O", 0.1661, 0.3658, 0.634], ["O", 0.547, 0.814, 0.689], ["O", 0.9877, 0.8626, 0.8575], ["Ti", 0.7864, 0.0887, 0.6649], ["O", 0.4277, 0.2285, 0.8961], ["Ti", 0.9224, 0.6998, 0.9202], ["O", 0.9555, 0.7944, 0.9622], ["O", 0.3644, 0.2776, 0.5005], ["O", 0.4943, 0.5739, 0.8231]]}, "definitions": "The barrier for holes is the channel's valence edge less the insulator's, and that for electrons is the insulator's conduction edge less the channel's. By our own rule, the glass's valence edge passes over one filled level for every 20 anions, which in oxides usually puts it 0.2 to 0.7 eV under the highest, and with nitrogen can put it further. Its conduction edge passes over up to as many empty levels that are spread over fewer than ten atoms.", "run_times": ["r²SCAN and HSE06 on the channel's crystal in our DFT code (8 atoms): 85 s on 16 vCPUs (Intel Xeon).", "melt, quench and vibrations of the glass with PET-MAD, 6 runs (114 atoms): 1,011 to 3,259 s each on 4 vCPUs (AMD EPYC, Intel Xeon).", "r²SCAN relaxation of the glass in our DFT code, 6 runs (114 atoms): 155 to 1,145 s each on 16 vCPUs (AMD EPYC, Intel Xeon).", "levels of the glass in our DFT code, once with HSE06 and twice with dielectric-dependent PBE0, 6 runs (114 atoms): 428 to 789 s each on 16 vCPUs (AMD EPYC, Intel Xeon).", "melt and quench of the insulator on the channel with PET-MAD, 10 runs (234 atoms): 508 to 1,256 s each on 16 vCPUs (AMD EPYC, Intel Xeon).", "r²SCAN relaxation of the stack in our DFT code, 10 runs (234 atoms): 165 to 894 s each on 16 vCPUs (AMD EPYC, Intel Xeon)."]}